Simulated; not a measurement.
{"formula": "Rh2O3", "space_group": "R-3c", "property": "relaxed structure and ground state", "method": {"name": "PBEsol", "program": "dft", "in_general": "The crystal is relaxed with density functional theory in a plane-wave PAW code, using PBEsol, a GGA functional, with spin. DFT starts from a learned potential's guess (PET-MAD or PET-OMat) where that lies near the starting structure, and from the starting structure too where the guess goes far. A few collinear magnetic orders are tried wherever a moment survives, and the relaxation keeps the starting symmetry unless such an order lowers it. All this is at 0 K, for perfectly ordered crystals, without zero-point energy, spin–orbit coupling, a Hubbard U or long-range dispersion forces."}, "values": {"volume_Å3_per_atom": 10.41, "density_g_per_cm3": 8.09, "formation_energy_eV_per_atom": -0.743, "band_gap_eV": 0.63, "least_direct_gap_eV": 0.87, "magnetic_order": "none"}, "structure": {"cell": {"a": 5.109, "c": 13.82}, "sites": [["Rh", "12c", 0, 0, 0.1506], ["O", "18e", 0.2996, 0, 0.25]], "relaxed_in": "PBEsol", "starting_structure": "a calculated one from the Materials Project", "before_relaxation": {"space_group": "R-3c", "cell": {"a": 5.143, "c": 13.887}, "sites": [["Rh", "12c", 0, 0, 0.1508], ["O", "18e", 0.2999, 0, 0.25]]}}, "notes_on_the_results": {"notes": ["Relaxed Rh₂O₃: space group R-3c, 10 atoms in the primitive cell, 10.41 Å³ per atom, 8.09 g/cm³", "Neighbours: Rh has 6 O (3 at 2.02 and 3 at 2.06 Å) [RhO₆ octahedron, angles 80 to 101°]. O has 4 Rh (2 at 2.02 and 2 at 2.06 Å). The shortest Rh–Rh distance is 2.75 Å.", "Formation energy: −0.743 eV per atom, from fcc Rh (space group Fm-3m) and O₂ molecules.", "Magnetism: no moments survive from a start with parallel spins.", "Band gap (PBEsol): 0.63 eV, indirect, from Γ to the zone-boundary point k = (0, 0.5, 1). The least direct gap is 0.87 eV, at a point near k = (0, 0.15, 0.12). Here k is in the reciprocal axes of the conventional cell."]}, "run_times": {"this_calculation": ["PBEsol single point, 3 runs (10 atoms): from 4 s (108 k-points, spin-polarised) to 6 s (8×8×8 k-mesh) on 4 vCPUs (AMD EPYC), summing to 14 s.", "PBEsol relaxation (10 atoms, 6×6×6 k-mesh, 5 steps): 7 s on 4 vCPUs (AMD EPYC).", "PBEsol single point with band energies, 2 runs (10 atoms, 6×6×6 k-mesh): 5 s (bands at 28 k-points) and 9 s (bands at 162 k-points) on 4 vCPUs (AMD EPYC).", "Together these used 2.3 vCPU-minutes."]}}